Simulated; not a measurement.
{"formula": "Na2CN2", "space_group": "C2/m", "property": "phonon spectrum", "method": {"name": "harmonic phonons by finite displacements in r²SCAN", "program": "Our DFT code for the forces and phonopy 4.13 for the interpolation, with our own scripts for the force constants and sums", "known_error": "In our tests of r²SCAN on insulators without moments, the highest optical frequency at Γ, without any longitudinal shift, was typically 1.3% from the measured one (91 crystals) and the entropy at 298 K 1.2% (62), with nine in ten within about 6 and 4%, but one soft polar mode was 30% too low."}, "notes": ["The force constants are from frozen waves at 14 distinct wavevectors, on a superlattice that is at least 10 Å across.", "The LO–TO splitting is from Born charges and ε∞ found by perturbation theory in our DFT code with r²SCAN.", "The optical frequencies at Γ are without the shift of the longitudinal modes.", "The sums over the modes are given whether or not the crystal survives to each temperature, and leave out anharmonicity and thermal expansion.", "An instability between the calculated wavevectors could be missed, as could a weak one to a uniform strain.", "The Debye temperature is that of a Debye spectrum with the same mean frequency, and can lie far from the usual one, which rests on the sound waves.", "Wavevectors q are in the reciprocal axes of the conventional cell.", "The remaining notes are on the crystal's structure and ground state.", "The gap in r²SCAN is typically 20 to 30% too narrow, by our tests."], "caution": "Some of these results are doubtful; see the notes after them.", "structure": {"cell": {"a": 5.016, "b": 4.953, "c": 5.439, "beta": 108.99}, "sites": [["Na", "4i", 0.3224, 0, 0.693], ["C", "2a", 0, 0, 0], ["N", "4i", 0.1625, 0, 0.2259]], "relaxed_in": "r²SCAN", "starting_structure": "a calculated one from the Materials Project"}, "values": {"has_imaginary_modes": false, "highest_frequency_cm-1": 2152, "optical_frequencies_at_gamma_cm-1": [135, 142, 220, 221, 229, 230, 243, 246, 663, 677, 1288, 2052], "highest_longitudinal_frequency_at_gamma_cm-1": 2152, "frequencies_at_zone_boundary_cm-1": {"q = (0, 0, 1/2)": [62, 67, 107, 110, 196, 204, 228, 237, 239, 241, 281, 662, 677, 1288, 2141], "q = (1, 0, 1/2)": [122, 142, 159, 203, 216, 223, 224, 254, 259, 264, 284, 674, 687, 1283, 1995], "q = (1, 0, 0)": [130, 142, 153, 203, 218, 220, 226, 257, 261, 266, 275, 674, 687, 1284, 1997], "q = (1/2, 1/2, 1/2)": [134, 137, 154, 169, 174, 182, 189, 249, 252, 279, 297, 666, 686, 1286, 2036], "q = (1/2, 1/2, 0)": [153, 155, 163, 165, 168, 192, 196, 233, 241, 271, 318, 666, 686, 1285, 2031]}, "dispersion_cm-1": {"(ζ, 0, 0)": {"ζ = 0": [0, 0, 0, 135, 142, 220, 229, 229, 243, 246, 326, 663, 680, 1287, 2106], "ζ = 1/4*": [61, 69, 102, 150, 157, 213, 220, 235, 243, 250, 314, 664, 682, 1287, 2087], "ζ = 1/2": [112, 138, 174, 182, 183, 185, 227, 238, 247, 260, 288, 668, 685, 1285, 2052], "ζ = 3/4*": [143, 149, 164, 187, 209, 213, 231, 247, 260, 267, 270, 672, 686, 1284, 2015], "ζ = 1": [130, 142, 153, 203, 218, 220, 226, 257, 261, 266, 275, 674, 687, 1284, 1997]}, "(0, ζ, 0)": {"ζ = 0": [0, 0, 0, 135, 142, 220, 221, 230, 243, 246, 342, 670, 677, 1287, 2052], "ζ = 1/4*": [56, 62, 103, 154, 160, 220, 228, 231, 237, 247, 330, 671, 678, 1288, 2041], "ζ = 1/2": [87, 107, 170, 187, 195, 209, 229, 238, 241, 250, 298, 672, 682, 1286, 2018], "ζ = 3/4*": [115, 132, 160, 197, 220, 222, 237, 251, 252, 261, 268, 673, 686, 1284, 2001], "ζ = 1": [130, 142, 153, 203, 218, 220, 226, 257, 261, 266, 275, 674, 687, 1284, 1997]}, "(0, 0, ζ)": {"ζ = 0": [0, 0, 0, 135, 142, 220, 225, 229, 243, 246, 331, 663, 677, 1287, 2140], "ζ = 1/8*": [21, 23, 64, 132, 142, 217, 226, 230, 242, 245, 324, 663, 677, 1288, 2140], "ζ = 1/4*": [40, 44, 106, 124, 152, 212, 228, 233, 240, 244, 308, 662, 677, 1288, 2140], "ζ = 3/8*": [56, 60, 110, 115, 183, 207, 228, 235, 238, 242, 290, 662, 677, 1288, 2141], "ζ = 1/2": [62, 67, 107, 110, 196, 204, 228, 237, 239, 241, 281, 662, 677, 1288, 2141]}}, "density_of_states": {"bin_width_cm-1": 200, "percent_of_modes": [34, 39, 0, 13, 0, 0, 7, 0, 0, 0, 6]}, "mean_frequency_cm-1": 459, "mean_frequency_by_element_cm-1": {"Na": 189, "C": 853, "N": 533}, "debye_temperature_of_the_mean_frequency_K": 881, "widest_gap_cm-1": 700, "branch_groups": [{"branches": 11, "range_cm-1": [0, 354], "kinetic_energy_percent": {"Na": 55, "N": 37}}, {"branches": 2, "range_cm-1": [662, 687], "kinetic_energy_percent": {"C": 70, "N": 30}}, {"branches": 1, "range_cm-1": [1281, 1295], "kinetic_energy_percent": {"N": 100}}, {"branches": 1, "range_cm-1": [1995, 2152], "kinetic_energy_percent": {"C": 70, "N": 30}}], "zero_point_energy_meV_per_atom": 85.4, "vibrational_free_energy_meV_per_atom": {"50 K": 85, "100 K": 84, "200 K": 73, "298 K": 55, "600 K": -35, "1000 K": -207}, "vibrational_entropy_J_per_K_mol_atoms": {"50 K": 1.1, "100 K": 5.3, "200 K": 14.3, "298 K": 21.2, "600 K": 35.3, "1000 K": 46.8}, "isochoric_heat_capacity_J_per_K_mol_atoms": {"50 K": 2.9, "100 K": 9.7, "200 K": 15.9, "298 K": 18.4, "600 K": 21.7, "1000 K": 23.3}, "isochoric_specific_heat_at_298_K_J_per_g_K": 1.07, "mean_on_site_force_constant_N_per_m": {"Na": 53, "C": 848, "N": 467}, "rms_displacement_along_one_axis_at_298_K_Å": null, "rms_displacement_along_one_axis_at_0_K_Å": null, "rms_displacement_by_axis_at_298_K_Å": null}, "ground_state": {"method": "r²SCAN", "program": "our DFT code", "energy_above_hull_meV_per_atom": 0, "magnetic_order": "none"}, "notes_on_the_results": {"notes": ["No mode is imaginary at the wavevectors that were calculated. Between them the interpolation dips to 29i cm⁻¹ in a few modes, which is probably its own error. Calculated directly at q = (1/4, 0, −1/8), where it gave 20i, the lowest mode is 43 cm⁻¹.", "The zone's boundary is listed only where a wave doubles the cell. The softest mode there has 57% of its kinetic energy on Na and 43% on N, and moves the atoms mostly along a. N moves furthest.", "The displacements are unsettled and may be far off, and the sums at 50 to 200 K are less sure than the rest, since they rest on the longest waves, which the interpolation makes too soft.", "The dispersion's lines are in the reciprocal axes of the conventional cell, and run from Γ up to the wave that doubles the primitive cell. A point with * is interpolated, which is least sure for the lowest branches, and can make a real mode imaginary. At ζ = 0 the longitudinal modes have their shift for that direction. Here the interpolation may well make the lowest modes too soft.", "The remaining notes are on the crystal's structure and ground state.", "Only estimates put some other structures of this formula higher, so one may still be lower. They rest partly on a stored DFT result in ABINIT's r²SCAN, shifted by a fit to the scale of our DFT code's r²SCAN, and partly on a structure that a learned potential relaxed, and DFT didn't."]}, "run_times": {"this_property": ["Our DFT code, r²SCAN single point, 87 runs: from 6 s (5 atoms, 256 k-points) to 28 s (20 atoms, 64 k-points) on 4 vCPUs (AMD EPYC), summing to 24 min.", "Our DFT code, r²SCAN single point, 18 runs: from 7 s (20 atoms, 64 k-points) to 14 s (40 atoms, 25 k-points) on 16 vCPUs (AMD EPYC), summing to 3.1 min.", "Our DFT code, r²SCAN DFPT permittivity and Born charges with their ground state (5 atoms, 144 k-points, further k-points of its own for the field's response): 8 s on 4 vCPUs (AMD EPYC).", "phonopy, phonon spectrum and thermal properties from given force constants (5 atoms): 2 s on 4 vCPUs (AMD EPYC).", "phonopy, phonon density of states from given force constants (5 atoms): 2 s on 4 vCPUs (AMD EPYC).", "phonopy, phonon dispersion from given force constants (5 atoms): 2 s on 4 vCPUs (AMD EPYC).", "Together these used 2.4 vCPU-hours."]}}